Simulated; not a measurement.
{"material": "amorphous SiO₂/largely crystalline HfO₂ with an oxide layer of 50% Ga and 50% Po", "family": "dipole layers between amorphous silica and largely crystalline hafnia", "design": {"dopant": "Ga", "codopant": "Po", "share": 50}, "added_cations_1e14_per_cm2": {"Ga": 3.63, "Po": 3.63}, "method": "Learned potentials made this structure. NEP89 quenched the two films, and PET-MAD relaxed them, and then, with every mass set to 25 u, melted the middle of the stack at 5000 K, held it at 3200 K for 4.5 ps, cooled it to 1400 K in 9 ps and then to 100 K, and relaxed it. r²SCAN at 500 eV (PAW, Γ point, dipole correction) then relaxed it for up to 12 steps, towards 0.12 eV/Å. Atoms tagged 0 stayed where the potentials put them, and those tagged 2 moved as one body. The undoped stacks' and crystalline oxides' values were calculated beforehand in the DFT code, with the same PAW files. A threshold shift is the vacuum step of a blank, which is the same stack with a layer of HfO₂, less this stack's.", "check_against_measurements": "This method missed its check: for six elements, differences between mean shifts were 0.32 V off, where 0.25 was allowed and predicting no change gives 0.44. That supports a large change's direction, and not its size. The other quantities are unchecked. No measured shift was compared for Ga. No measured shift was compared for Po.", "limits": "There is no silicon channel, gate metal or fixed charge, and the layer was put at the interface by hand. The potentials have no explicit long-range electrostatics. PET-MAD's energies favour large dipoles more than r²SCAN's do, so it probably exaggerates differences between layers. The slab's free faces can set its gap. The melt's height is fixed by an assumed volume for each oxide, which the added thickness mostly repeats.", "note": "This is one small glass. Its step scatters from glass to glass by 0.6 to 1.2 V, depending on the layer, so only the mean of many is a prediction. A state's shares are as the DFT code divides it among the atoms, and another division would give other shares.", "zero_of_the_shifts": "The blank only adds HfO₂ to HfO₂, which should shift nothing, yet its vacuum step lies 0.26 ± 0.05 V from that of the stack with no layer, for an unknown cause. So the zero of these shifts is unsure by about that much, and those from the blank were mostly more negative than the measured ones.", "threshold_shift_of_all_cells_V": {"mean": -0.516, "standard_error": 0.066, "cells": 127, "mean_from_the_stack_with_no_layer": -0.252}, "r2SCAN": {"vacuum_step_hafnia_less_silica_eV": -1.437, "slab_gap_eV": 3.239, "highest_filled_state_shares": {"O": 0.93, "Si": 0.02, "Hf": 0.01, "Po": 0.03, "Ga": 0.01}, "lowest_empty_state_shares": {"O": 0.51, "Si": 0.04, "Hf": 0.02, "Po": 0.43, "Ga": 0.01}, "threshold_shift_V": 0.068, "largest_force_left_eV_per_angstrom": 0.096, "dopants": {"Ga": {"effective_coordination_number": 3.82, "oxygen_bond_angstrom": 1.835, "share_of_its_oxygens_on_Si": 0.44, "share_of_its_oxygens_on_Hf": 0.5}, "Po": {"effective_coordination_number": 3.67, "oxygen_bond_angstrom": 2.061, "share_of_its_oxygens_on_Si": 0.64, "share_of_its_oxygens_on_Hf": 0.29}}, "Si_O_Si_bridges": 41, "oxygens_on_one_Si": 16, "O_O_bonds": 0}, "structure_from_the_learned_potentials": {"cell_angstrom": [10.5, 10.5, 29.0], "elements": "O O Si O O O O Si Si O O Si O O O Si O O Si Si Si O O Si O O O Si O O Si Si O O O O O Si Si O O O Si Si O O Si O O Si O O O O O O O O O Si O Si Si O O O O Si Si O O Si Hf O O O Hf Hf O O O Hf O Hf O Hf Hf O O Hf Hf O O O O Hf O O O O Hf Hf O Hf Hf O O O O O O O O O Hf Hf Hf Hf O O O O O Hf O O Hf O O O O Hf O O O Hf Hf O O O Hf O O O Po O O O O Ga Po O O O Po O Ga O O O O Ga O O Ga Po", "tags": "1000101110101100011011011111001100111011010100010001010111100101000010001122121211112122222221222112121221121122111212221221111111121222112212211111111111111111111111", "positions_angstrom": [[7.241, 0.577, 14.369], [0.514, 7.755, 7.948], [7.578, 5.099, 5.986], [5.448, 2.96, 7.34], [2.393, 9.616, 16.096], [6.96, 9.418, 5.769], [9.972, 6.002, 12.67], [9.848, 2.752, 12.258], [3.273, 0.161, 9.499], [1.35, 4.02, 5.402], [0.057, 8.966, 15.455], [0.034, 3.964, 6.386], [8.488, 2.401, 13.038], [2.74, 7.709, 11.16], [3.249, 5.728, 5.632], [6.077, 6.374, 8.24], [7.47, 6.648, 5.412], [9.824, 6.287, 9.614], [8.118, 1.878, 14.535], [3.808, 7.034, 6.396], [6.076, 3.001, 10.492], [9.556, 3.667, 10.984], [5.039, 7.69, 5.567], [1.687, 0.834, 12.281], [2.313, 7.864, 14.133], [7.365, 2.47, 9.571], [5.893, 9.69, 12.318], [5.901, 5.862, 11.351], [6.71, 7.757, 7.673], [0.316, 5.029, 7.578], [7.84, 0.947, 9.137], [5.935, 0.088, 10.988], [4.504, 6.445, 7.77], [2.979, 3.756, 7.473], [0.308, 3.604, 13.296], [4.669, 9.987, 10.082], [0.637, 0.691, 17.737], [4.164, 3.02, 8.297], [0.815, 5.132, 13.08], [4.097, 1.21, 15.452], [4.05, 3.232, 5.149], [2.004, 5.991, 9.343], [5.555, 2.891, 5.734], [1.487, 9.148, 14.797], [9.461, 0.794, 8.58], [3.743, 1.508, 8.706], [9.966, 0.881, 7.051], [7.464, 10.497, 10.408], [0.534, 10.145, 6.738], [2.902, 4.169, 5.882], [2.411, 9.718, 8.477], [6.274, 6.368, 9.821], [6.595, 4.036, 5.222], [4.823, 3.59, 9.628], [0.008, 2.388, 6.774], [2.697, 1.968, 12.919], [6.348, 4.242, 11.472], [1.556, 5.33, 14.515], [4.234, 5.599, 11.014], [0.559, 6.25, 8.589], [9.084, 4.483, 5.82], [8.497, 6.485, 13.452], [1.488, 8.949, 7.392], [1.829, 5.287, 11.859], [8.576, 0.774, 6.24], [6.12, 1.372, 5.559], [6.996, 5.216, 7.522], [7.029, 0.372, 6.495], [2.749, 6.117, 10.782], [2.605, 8.134, 6.506], [6.599, 0.377, 8.119], [6.583, 7.89, 6.049], [1.828, 2.096, 18.707], [4.943, 8.93, 14.87], [6.541, 5.545, 23.843], [1.622, 0.297, 22.037], [4.537, 3.822, 19.734], [2.733, 9.044, 22.318], [2.894, 5.923, 16.84], [9.399, 3.795, 21.838], [5.414, 5.878, 19.482], [1.87, 5.367, 18.522], [7.295, 2.91, 15.489], [9.675, 3.736, 19.67], [4.099, 2.047, 23.807], [1.908, 9.255, 18.215], [0.146, 0.293, 23.424], [4.152, 0.297, 21.843], [9.347, 2.046, 23.798], [2.736, 2.046, 22.327], [7.983, 5.544, 22.315], [9.346, 5.549, 23.794], [6.542, 9.04, 23.843], [3.056, 2.041, 20.282], [1.29, 2.045, 23.851], [5.398, 0.291, 23.428], [4.149, 3.794, 21.843], [5.606, 9.094, 20.054], [0.413, 9.303, 19.606], [6.868, 3.792, 22.036], [4.436, 7.633, 19.717], [5.396, 7.291, 23.421], [2.951, 9.123, 20.147], [5.397, 3.792, 23.428], [7.985, 2.043, 22.32], [8.217, 5.344, 19.976], [3.041, 5.501, 20.142], [1.619, 3.794, 22.037], [5.401, 7.01, 12.63], [9.245, 7.379, 17.889], [9.396, 7.293, 21.832], [6.869, 0.293, 22.033], [0.251, 5.502, 19.842], [8.484, 9.015, 20.233], [6.972, 1.904, 18.52], [0.144, 3.794, 23.426], [4.442, 10.022, 16.506], [2.733, 5.546, 22.321], [1.289, 5.547, 23.845], [9.401, 0.298, 21.836], [5.596, 1.652, 11.267], [4.147, 7.292, 21.837], [6.542, 2.041, 23.847], [4.507, 0.256, 19.755], [8.196, 2.013, 20.198], [7.146, 5.761, 16.875], [9.492, 0.206, 19.771], [5.553, 1.957, 20.026], [6.135, 3.723, 18.424], [9.339, 6.551, 15.034], [8.443, 0.455, 18.042], [0.144, 7.294, 23.418], [7.535, 8.816, 16.021], [1.616, 7.295, 22.026], [4.099, 9.042, 23.793], [7.983, 9.043, 22.313], [6.898, 9.19, 14.244], [5.659, 0.448, 17.884], [6.867, 7.294, 22.026], [1.291, 9.041, 23.843], [9.942, 7.446, 19.653], [9.348, 9.045, 23.788], [4.097, 5.547, 23.798], [8.247, 8.076, 13.387], [2.662, 2.457, 14.905], [0.279, 2.001, 20.011], [1.59, 10.21, 13.5], [3.97, 3.952, 14.692], [0.22, 1.409, 11.938], [9.052, 5.407, 10.927], [3.442, 5.993, 14.982], [7.668, 6.215, 11.845], [3.948, 8.497, 17.88], [7.604, 5.217, 14.074], [3.966, 8.552, 12.601], [2.381, 0.363, 10.886], [6.965, 5.405, 18.638], [9.59, 1.662, 15.262], [8.745, 3.039, 17.907], [1.375, 7.338, 18.455], [0.702, 3.726, 18.11], [9.606, 1.467, 17.027], [3.127, 0.49, 18.21], [3.213, 3.621, 18.266], [9.129, 8.008, 16.178], [8.485, 4.676, 15.844]]}, "structure_after_r2SCAN": {"cell_angstrom": [10.5, 10.5, 29.0], "elements": "O O Si O O O O Si Si O O Si O O O Si O O Si Si Si O O Si O O O Si O O Si Si O O O O O Si Si O O O Si Si O O Si O O Si O O O O O O O O O Si O Si Si O O O O Si Si O O Si Hf O O O Hf Hf O O O Hf O Hf O Hf Hf O O Hf Hf O O O O Hf O O O O Hf Hf O Hf Hf O O O O O O O O O Hf Hf Hf Hf O O O O O Hf O O Hf O O O O Hf O O O Hf Hf O O O Hf O O O Po O O O O Ga Po O O O Po O Ga O O O O Ga O O Ga Po", "tags": "1000101110101100011011011111001100111011010100010001010111100101000010001122121211112122222221222112121221121122111212221221111111121222112212211111111111111111111111", "positions_angstrom": [[7.276, 0.582, 14.298], [0.514, 7.755, 7.948], [7.578, 5.099, 5.986], [5.448, 2.96, 7.34], [2.631, 9.587, 15.935], [6.96, 9.418, 5.769], [9.988, 5.946, 12.6], [9.876, 2.733, 12.201], [3.283, 0.153, 9.484], [1.35, 4.02, 5.402], [0.277, 8.869, 15.55], [0.034, 3.964, 6.386], [8.478, 2.441, 12.949], [2.825, 7.742, 11.127], [3.249, 5.728, 5.632], [6.077, 6.374, 8.24], [7.47, 6.648, 5.412], [9.824, 6.296, 9.606], [8.148, 1.894, 14.451], [3.808, 7.034, 6.396], [6.071, 2.998, 10.482], [9.615, 3.625, 10.9], [5.039, 7.69, 5.567], [1.683, 0.777, 12.254], [2.449, 7.806, 14.054], [7.359, 2.476, 9.555], [5.932, 9.687, 12.271], [5.927, 5.852, 11.335], [6.71, 7.757, 7.673], [0.316, 5.029, 7.578], [7.846, 0.957, 9.12], [5.954, 0.092, 10.947], [4.504, 6.445, 7.77], [2.979, 3.756, 7.473], [0.343, 3.582, 13.231], [4.682, 9.977, 10.065], [1.0, 0.924, 17.259], [4.164, 3.02, 8.297], [0.84, 5.113, 13.049], [4.283, 1.152, 15.288], [4.05, 3.232, 5.149], [2.004, 6.004, 9.343], [5.555, 2.891, 5.734], [1.629, 9.077, 14.738], [9.461, 0.794, 8.58], [3.743, 1.508, 8.706], [9.966, 0.881, 7.051], [7.488, 10.509, 10.394], [0.534, 10.145, 6.738], [2.902, 4.169, 5.882], [2.411, 9.718, 8.477], [6.281, 6.362, 9.81], [6.595, 4.036, 5.222], [4.818, 3.596, 9.628], [0.008, 2.388, 6.774], [2.697, 1.884, 12.92], [6.353, 4.228, 11.472], [1.556, 5.34, 14.495], [4.254, 5.603, 11.016], [0.559, 6.25, 8.589], [9.084, 4.483, 5.82], [8.541, 6.488, 13.358], [1.488, 8.949, 7.392], [1.884, 5.337, 11.87], [8.576, 0.774, 6.24], [6.12, 1.372, 5.559], [6.996, 5.216, 7.522], [7.029, 0.372, 6.495], [2.781, 6.15, 10.764], [2.605, 8.134, 6.506], [6.599, 0.377, 8.119], [6.583, 7.89, 6.049], [2.038, 2.122, 18.545], [5.086, 8.862, 14.735], [6.767, 5.55, 23.713], [1.848, 0.302, 21.907], [4.73, 3.839, 19.604], [2.959, 9.048, 22.189], [3.076, 5.944, 16.715], [9.625, 3.8, 21.709], [5.623, 5.895, 19.415], [2.059, 5.391, 18.417], [7.348, 2.905, 15.451], [9.876, 3.767, 19.542], [4.325, 2.052, 23.678], [2.13, 9.256, 18.003], [0.372, 0.298, 23.294], [4.378, 0.302, 21.713], [9.573, 2.051, 23.669], [2.962, 2.051, 22.198], [8.209, 5.549, 22.186], [9.572, 5.554, 23.665], [6.768, 9.044, 23.714], [3.269, 2.035, 20.138], [1.516, 2.05, 23.721], [5.624, 0.296, 23.298], [4.375, 3.798, 21.714], [5.813, 9.116, 19.923], [0.574, 9.452, 19.261], [7.094, 3.797, 21.906], [4.647, 7.659, 19.6], [5.622, 7.296, 23.292], [3.146, 9.123, 20.002], [5.623, 3.798, 23.299], [8.211, 2.048, 22.191], [8.398, 5.295, 19.876], [3.244, 5.5, 20.017], [1.845, 3.8, 21.908], [5.465, 7.017, 12.586], [9.376, 7.288, 17.81], [9.622, 7.298, 21.702], [7.095, 0.298, 21.904], [0.443, 5.539, 19.735], [8.712, 9.006, 20.099], [7.158, 1.952, 18.352], [0.37, 3.799, 23.297], [4.692, 9.994, 16.396], [2.959, 5.551, 22.192], [1.515, 5.552, 23.715], [9.627, 0.303, 21.707], [5.592, 1.644, 11.25], [4.373, 7.297, 21.708], [6.768, 2.046, 23.718], [4.707, 0.282, 19.634], [8.384, 2.034, 20.051], [7.265, 5.808, 16.778], [9.611, 0.243, 19.66], [5.766, 1.98, 19.87], [6.316, 3.763, 18.275], [9.401, 6.557, 14.924], [8.69, 0.531, 17.876], [0.37, 7.299, 23.289], [7.652, 8.803, 15.91], [1.842, 7.3, 21.897], [4.325, 9.047, 23.664], [8.209, 9.048, 22.184], [7.023, 9.182, 14.119], [5.886, 0.458, 17.743], [7.093, 7.298, 21.896], [1.517, 9.046, 23.714], [10.185, 7.506, 19.517], [9.574, 9.05, 23.659], [4.323, 5.552, 23.669], [8.36, 8.088, 13.238], [2.767, 2.309, 14.887], [0.455, 1.964, 19.789], [1.601, 10.111, 13.426], [3.956, 3.862, 14.614], [0.218, 1.362, 11.922], [9.064, 5.35, 10.869], [3.488, 5.88, 14.84], [7.701, 6.192, 11.782], [4.172, 8.492, 17.737], [7.584, 5.277, 14.014], [4.059, 8.548, 12.569], [2.392, 0.328, 10.866], [7.157, 5.433, 18.546], [9.641, 1.689, 15.103], [8.933, 3.12, 17.761], [1.568, 7.365, 18.371], [0.893, 3.777, 18.002], [9.835, 1.578, 16.873], [3.35, 0.48, 18.07], [3.415, 3.639, 18.126], [9.235, 7.973, 16.12], [8.512, 4.69, 15.723]]}, "run_times": ["melt and quench of 2 cells with the learned potential PET-MAD, 64 runs (166 atoms): 2,006 to 6,921 s each on 4 vCPUs (AMD EPYC, Intel Xeon).", "r²SCAN relaxation, 128 runs (166 atoms): 451 to 1,874 s each on 16 vCPUs (AMD EPYC, Intel Xeon).", "HSE06 single point, 4 runs (166 atoms): 658 to 1,834 s each on 16 vCPUs (AMD EPYC, Intel Xeon)."]}